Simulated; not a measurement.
{"formula": "Sr3Sc2O5Se", "space_group": "P4/mmm", "property": "band gap under pressure", "method": {"name": "r²SCAN, from cells of slightly less and more volume with the shape and atoms relaxed, at 0 K", "program": "dft", "known_error": "In our tests of r²SCAN on nine mostly stiff crystals without moments, the gap's dE/d ln V was on average 1.0 eV from the measured one and its dE/dP 7 meV per GPa, though a soft crystal's error per GPa can be many times that."}, "notes": ["The remaining notes are on the crystal's structure and ground state.", "The gap in r²SCAN is typically 20 to 30% too narrow, by our tests."], "caution": "Some of these results are doubtful; see the notes after them.", "values": {"gap_slope_with_pressure_meV_per_GPa": null, "gap_slope_with_log_volume_eV": null, "least_direct_gap_slope_with_log_volume_eV": null, "hydrostatic_bulk_modulus_GPa": 85.9}, "structure": {"cell": {"a": 4.089, "c": 10.923}, "sites": [["Sr", "1a", 0, 0, 0], ["Sr", "2g", 0, 0, 0.3407], ["Sc", "2h", 0.5, 0.5, 0.1806], ["O", "1c", 0.5, 0.5, 0], ["O", "4i", 0, 0.5, 0.2038], ["Se", "1d", 0.5, 0.5, 0.5]], "relaxed_in": "r²SCAN", "starting_structure": "a calculated one, made by putting other elements into a structure from the Materials Project or the Crystallography Open Database and relaxing it with the learned potential PET-OMat"}, "ground_state": {"method": "r²SCAN", "program": "dft", "energy_above_hull_meV_per_atom": 27, "band_gap_eV": 3.68, "magnetic_order": "none"}, "notes_on_the_results": {"notes": ["With 2% less and more volume (steps of 0.02 in ln V), and the shape and atoms relaxed, the pressure changes by +1.78 and −1.65 GPa, which is a bulk modulus of 85.9 GPa. Each 1% of volume changes a by 0.20% and c by 0.59%.", "The r²SCAN gap changes by +116 meV when squeezed and by −158 meV when stretched. Those make no single slope. The squeezed side alone gives a dE/d ln V of −5.82 eV and the stretched side −7.88, and neither counts as a result.", "The least direct gap changes by +90 meV when squeezed and by −113 meV when stretched. Those make no single slope. The squeezed side alone gives a dE/d ln V of −4.51 eV and the stretched side −5.64, and neither counts as a result."]}, "run_times": {"this_property": ["r²SCAN relaxation in a fixed cell, 4 runs (11 atoms, 196 k-points): from 7 s (1 step) to 14 s (5 steps) on 16 vCPUs (AMD EPYC), summing to 41 s.", "r²SCAN relaxation in a fixed cell (11 atoms, 196 k-points, 2 steps): 19 s on 4 vCPUs (AMD EPYC).", "r²SCAN single point with band energies, 3 runs (11 atoms): from 11 s (64 k-points, bands at 30 k-points) to 14 s (50 k-points, bands at 31 k-points) on 4 vCPUs (AMD EPYC), summing to 38 s.", "Together these used 15 vCPU-minutes."]}}